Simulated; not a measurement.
{"formula": "CdSiSb2", "space_group": "I-42d", "property": "relaxed structure and formation energy", "method": {"name": "r²SCAN+rVV10", "program": "dft", "known_error": "On compounds with a large volume per atom in our tests, it missed measured formation enthalpies by 0.06 eV per atom and volumes by 1.7% on average. Its competing phases and elements may have used one too. Put on one zero, their energies agreed within 0.13 meV per atom in nine of ten, but about one magnetic run in fifty ended in another state."}, "notes": ["A learned potential took the relaxation's first steps, and DFT finished it. No distortion of lower symmetry was looked for, except any that an order of spins or orbitals brings, so the crystal may be unstable against one.", "The values with spin–orbit coupling rest on a further run, with no atom moved. All the others leave it out.", "The hull is built from a list of measured and predicted phases of these elements, in the same method. Most of those were relaxed by a learned potential and then loosely by DFT, which in a few left the potential's cell as it was.", "The formation energy is relative to hcp Cd, diamond Si and rhombohedral Sb.", "Our list of phases has no other structure of this formula, so none was compared.", "Without spin–orbit coupling, a narrow gap in r²SCAN+rVV10 of a compound of Sb, Te, Hg or Tl can be too wide as well as too narrow.", "With spin–orbit coupling a gap in r²SCAN+rVV10 is usually too narrow, so it needn't be nearer the real one than the gap without."], "caution": "Some of these results are doubtful; see the notes after them.", "structure": {"cell": {"a": 6.318, "c": 11.984}, "sites": [["Cd", "4a", 0, 0, 0], ["Si", "4b", 0, 0, 0.5], ["Sb", "8d", 0.2788, 0.25, 0.125]], "relaxed_in": "r²SCAN+rVV10", "before_relaxation": {"source": "a calculated one from the Alexandria database", "space_group": "I-42d", "cell": {"a": 6.408, "c": 12.173}, "sites": [["Cd", "4a", 0, 0, 0], ["Si", "4b", 0, 0, 0.5], ["Sb", "8d", 0.279, 0.25, 0.125]]}}, "values": {"formation_energy_eV_per_atom": 0.038, "energy_above_hull_meV_per_atom": 79, "cohesive_energy_eV_per_atom": 2.9, "band_gap_eV": 0.65, "gap_is_direct": true, "least_direct_gap_eV": 0.65, "density_g_per_cm3": 5.33, "volume_Å3_per_atom": 29.9, "magnetic_order": "none", "formation_energy_with_spin_orbit_eV_per_atom": 0.039, "band_gap_with_spin_orbit_eV": 0.51, "least_direct_gap_with_spin_orbit_eV": 0.51, "dimensions_of_bonding": 3, "is_polar": false, "nearest_neighbours_Å": {"Si–Sb": 2.59, "Cd–Sb": 2.8}, "neighbours": {"Cd": "4 Sb at 2.80 Å [tetrahedron, angles 107 to 115°]", "Si": "4 Sb at 2.59 Å [tetrahedron]", "Sb": "2 Si at 2.59 Å and 2 Cd at 2.80 Å"}, "lowest_mixture_of_other_formulas": [{"formula": "CdSb", "space_group": "Pbca", "share_of_atoms": 0.5, "formation_energy_eV_per_atom": -0.082, "structure_is_from": "the Materials Project"}, {"formula": "Sb", "share_of_atoms": 0.25}, {"formula": "Si", "share_of_atoms": 0.25}], "energy_above_that_mixture_meV_per_atom": 79}, "notes_on_the_results": {"notes": ["With a gap as narrow as this crystal's, r²SCAN+rVV10 can put the wrong valley lowest, as it does in Ge.", "The relaxed crystal is itself among the listed phases, one built by analogy with a form of CdSnSb₂.", "No moments survive from a start with parallel spins.", "The band gap is direct, at Γ."]}, "run_times": {"relaxation_and_ground_state": ["The learned potential PET-MAD, first guess at the structure, which DFT may not use (8 atoms): 11 s on 4 vCPUs (Intel Xeon).", "r²SCAN+rVV10 single point, 4 runs (8 atoms): from 8 s (6×6×6 k-mesh) to 26 s (36 k-points, spin-polarised) on 4 vCPUs, summing to 53 s.", "r²SCAN+rVV10 relaxation (8 atoms, 75 k-points, 5 steps): 11 s on 4 vCPUs (AMD EPYC).", "r²SCAN+rVV10 single point with band energies, 2 runs (8 atoms, 5×5×5 k-mesh): 9 s (bands at 3 k-points) and 20 s (bands at 61 k-points) on 4 vCPUs (AMD EPYC).", "r²SCAN+rVV10+SOC single point with band energies, 2 runs (8 atoms, 75 k-points): 10 s (bands at 9 k-points) and 13 s (with a search for the band edges over many further k-points) on 16 vCPUs (AMD EPYC).", "Together these used 13 vCPU-minutes."]}}